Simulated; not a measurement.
{"formula": "La11Rh4Ag9", "space_group": "Cmmm", "property": "orbital make-up of the electronic states", "method": {"name": "r²SCAN, with Löwdin's projections of the states", "program": "our DFT code", "known_error": "In our tests on 61 crystals, our DFT code and VASP agreed within 0.05 eV on a centre and 1 point on a share nine times in ten, but another choice of orbitals often changes a share by 10 to 60% of itself, and typically moves a centre by 0.1 eV, or by 0.3 for an early metal's d and 0.7 for a metal's p."}, "notes": ["Our DFT code projects the states on free atoms' orbitals, made orthogonal by Löwdin's method, and our own script averages over energy, so counts and shares are approximate.", "A shell's centre is the mean energy of the middle 80% of its filled states, over all its element's atoms, and its marks are the means around their 10% and 90% points. Its count includes its share of the bonds, so a formally empty shell has one too.", "Energies are from the Fermi level, and states are counted down to −12 eV, or −17 for La 5d. A shell may have gaps between its marks, so its centre is a mean and needn't be a level. Weight in a distant band can pull a mark far out, and the centre too.", "Densities of states are of both spins, and are converged to about 5%, except beside narrow peaks and in dips. Those at the Fermi level are averaged over about 0.1 eV, so beside a steep edge they take in its tail.", "The rest of the states lies in shells that aren't named, such as most elements' outer s, or in no orbital, as between the atoms. Most metals' empty p shells aren't projected on, so their neighbours' counts and shares take in part of that weight.", "The d shell of La is wide enough to take in part of the neighbours' states, so its weight in the filled states and at the Fermi level can be too high.", "The f shell of La is empty in the free atom, so its count is mixed in from other states, and its weight in the filled states and at the Fermi level depends much on the projection."], "values": {"filled_shells": {"La 5d": {"electrons_per_atom": 2.2, "centre_eV": -1.94, "lower_mark_eV": -4.6, "upper_mark_eV": -0.2}, "La 4f": {"electrons_per_atom": 0.2, "centre_eV": -1.83, "lower_mark_eV": -4.5, "upper_mark_eV": -0.2}, "Rh 4d": {"electrons_per_atom": 8.4, "centre_eV": -2.42, "lower_mark_eV": -3.4, "upper_mark_eV": -1.6}, "Ag 4d": {"electrons_per_atom": 9.7, "centre_eV": -4.97, "lower_mark_eV": -5.3, "upper_mark_eV": -4.5}}, "states_at_the_fermi_level_per_eV_per_atom": 0.89, "mean_states_per_eV_per_atom_in_ranges_from_the_fermi_level": {"−1.5 to 0 eV": 0.52, "−0.3 to 0 eV": 0.83, "0 to 0.3 eV": 0.89, "0 to 1.5 eV": 0.98}, "shares_at_the_fermi_level_percent": {"La 5d": 63, "La 4f": 6, "Rh 4d": 5, "Ag 4d": 3, "the rest": 23}, "states_at_the_fermi_level_per_eV_per_atom_of_its_element": {"La 5d": 1.22, "La 4f": 0.12, "Rh 4d": 0.27, "Ag 4d": 0.065}}, "structure": {"cell": {"a": 14.647, "b": 21.985, "c": 3.82}, "sites": [["La", "2a", 0, 0, 0], ["La", "4g", 0.3062, 0, 0], ["La", "4i", 0, 0.1686, 0], ["La", "4i", 0, 0.3711, 0], ["La", "8p", 0.2451, 0.1674, 0], ["Rh", "8q", 0.153, 0.3995, 0.5], ["Ag", "2c", 0.5, 0, 0.5], ["Ag", "8q", 0.1034, 0.2648, 0.5], ["Ag", "8q", 0.1419, 0.0698, 0.5]], "relaxed_in": "r²SCAN", "starting_structure": "a calculated one from the Alexandria database"}, "ground_state": {"method": "r²SCAN", "program": "our DFT code", "energy_above_hull_meV_per_atom": 28, "magnetic_order": "none"}, "notes_on_the_results": {"notes": ["Within 1.5 eV of the Fermi level the density of states, per eV and atom and averaged over about 0.1 eV, is highest (1.83) at the upper end of that range. Within 1.5 eV of the Fermi level it is lowest (0.32) at −0.70 eV."]}, "run_times": {"this_property": ["Our DFT code, r²SCAN single point with density of states (24 atoms, 81 k-points, 612-point k-mesh for the density of states): 4.4 min on 16 vCPUs (Intel Xeon)."]}}